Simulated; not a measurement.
{"formula": "PbSe", "space_group": "Fm-3m", "property": "a U for most anions' p and metals' d shells, and the gap", "method": {"name": "ACBN0, starting from the crystal as relaxed in r²SCAN+rVV10", "program": "Octopus 16.4; Quantum ESPRESSO 7.5", "run_in": "PBEsol+U by ACBN0", "as_run": ["Octopus calculated a U, less its J, for each shell below, from its own orbitals and occupations by ACBN0, self-consistently in PBEsol, without spin or spin–orbit coupling and with no atom moved."], "by_quantity": ["band gap: PBEsol with ACBN0's U's"], "in_general": "ACBN0 gives most anions' p shells and most metals' filled or filling d shells a U, from their Hartree–Fock energy, self-consistently in PBEsol without spin–orbit coupling. Its orbitals aren't orthogonalised, which can change gaps by 1 eV. A magnet starts from its ground state's order, and its orbitals' states aren't searched. On 67 crystals, four magnetic, our tests missed measured gaps by 0.5 eV on average, and by up to 2.4. Octopus calculates the U's and the bands, and Quantum ESPRESSO checks the gap with the same U's. Our own scripts read the gaps from them."}, "notes": ["Octopus calculated a U, less its J, for each shell below, from its own orbitals and occupations by ACBN0, self-consistently in PBEsol, without spin or spin–orbit coupling and with no atom moved.", "Hubbard U: Pb 5d 14.69 and Se 4p 3.40 eV. No other shell gets one. A state counts towards a U by its share on that shell, so the U is smaller, often by half, where the shell's band mixes with another.", "The band edges were sought on the k-mesh, and at the ground state's own edges and nearest valleys."], "values": {"band_gap_by_ACBN0_in_eV": 0.88, "mean_U_of_the_most_electronegative_anion's_p_shell_by_ACBN0_in_eV": 3.4}, "structure": {"cell": {"a": 6.14}, "sites": [["Pb", "4a", 0, 0, 0], ["Se", "4b", 0.5, 0.5, 0.5]], "relaxed_in": "r²SCAN+rVV10", "starting_structure": "a measured one from the Crystallography Open Database"}, "notes_on_the_results": {"notes": ["Band gap: those U's give 0.88 eV (Quantum ESPRESSO, which checks it, gives 0.89 eV). It is direct. In plain PBEsol, on the same structure, the gap is 0.24 eV."]}, "run_times": {"this_calculation": ["Octopus, PBEsol ACBN0 self-consistent DFT+U ground state with a second run without U (2 atoms, 4×4×4 k-mesh, 26×26×26 real-space grid): 66 s on 16 vCPUs (AMD EPYC)."]}}